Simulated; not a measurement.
{"formula": "LiMgAsO4", "space_group": "Pnma", "property": "surface energy and band edges", "of": {"face": "(1 0 1)", "termination": "half a plane of Li, with 2 O at 0.47 Å beneath it as cut"}, "method": {"name": "r²SCAN on a slab, with HSE06 for the band edges that are marked so", "program": "dft", "known_error": "In our tests on ten faces, ionisation energies were on average 0.4 eV off in HSE06 and 0.8 in r²SCAN, and up to 1.1 and 1.7 too low (MgO), and seven faces' affinities 0.3 and 0.4 eV off on average, and up to 0.9 and 1.2; the surface energy is untested."}, "notes": ["The band edges are the crystal's own, and leave out the face's states in the gap.", "The cut leaves half of one plane on each side, and a face that ends in a whole plane can have very different values.", "The cut breaks 17.5 Li–O (2.10 to 2.23 Å) and 8.8 Mg–O (2.12 to 2.19 Å) bonds per nm², for the two new faces together.", "The slab is bare and stoichiometric. A learned potential (PET-OMat) chose its cut and starting positions, from which r²SCAN relaxed it, with its middle held. A reconstruction may have been missed.", "The remaining notes are on the crystal's structure and ground state.", "The gap in r²SCAN is typically 20 to 30% too narrow, by our tests."], "values": {"surface_energy_J_per_m2": 0.82, "ionisation_energy_eV": 6.54, "electron_affinity_eV": 1.97, "ionisation_energy_hse06_eV": 7.41, "electron_affinity_hse06_eV": 1.62, "gap_at_face_eV": 4.2, "filled_surface_states_above_valence_top_eV": 0.37, "tensile_surface_stress_averaged_over_directions_N_per_m": -0.5, "outer_atoms_move_out_from_slab_middle_A": {"Li": {"least": -0.41, "greatest": -0.3}}}, "structure": {"cell": {"a": 10.404, "b": 5.958, "c": 4.866}, "sites": [["Li", "4a", 0, 0, 0], ["Mg", "4c", 0.2257, 0.25, 0.4921], ["As", "4c", 0.4063, 0.25, 0.9325], ["O", "4c", 0.0555, 0.25, 0.7046], ["O", "4c", 0.4026, 0.25, 0.2766], ["O", "8d", 0.1701, 0.531, 0.2773]], "relaxed_in": "r²SCAN", "starting_structure": "a calculated one from the Materials Project", "slab": {"atoms": 140, "thickness_A": 22.0, "surface_cell": {"a": 5.96, "b": 11.49, "gamma": 90.0}}}, "ground_state": {"method": "r²SCAN", "program": "dft", "energy_above_hull_meV_per_atom": 3, "magnetic_order": "none"}, "run_times": {"this_property": ["The learned potential PET-OMat, first guess at the structure, which DFT may not use (28 atoms): 7 s on 4 vCPUs (Intel Xeon).", "The learned potential PET-OMat, screening and relaxations of candidate slabs, 4 runs: from 2.8 min (at most 128 atoms, 1 face) to 10 min (at most 128 atoms, 12 faces) on 16 vCPUs, summing to 22 min.", "r²SCAN single point, 12 runs: from 7 s (56 atoms, 30 k-points) to 2.3 min (168 atoms, 6 k-points, cell with vacuum) on 16 vCPUs, summing to 9.2 min.", "r²SCAN single point, 5 runs (28 atoms): from 16 s (50 k-points) to 33 s (20 k-points, cell with vacuum) on 4 vCPUs (Intel Xeon), summing to 1.9 min.", "r²SCAN relaxation in a fixed cell, 8 runs (cell with vacuum): from 7 s (28 atoms, 12 k-points, 5 steps) to 2.9 min (168 atoms, 4 k-points, 6 steps) on 16 vCPUs, summing to 9.7 min.", "r²SCAN single point with band energies, 4 runs (cell with vacuum): from 51 s (56 atoms, 20 k-points, bands at 28 k-points) to 4.4 min (168 atoms, 6 k-points, bands at 12 k-points) on 16 vCPUs, summing to 8.8 min.", "r²SCAN single point with band energies, 2 runs (28 atoms, bands at 1 k-point): 7 s (16 k-points) and 15 s (30 k-points) on 4 vCPUs.", "HSE06 single point, 5 runs: from 21 s (28 atoms, 16 k-points) to 10 min (112 atoms, 4 k-points, cell with vacuum) on 16 vCPUs, summing to 14 min.", "Together these used 17 vCPU-hours.", "These runs were for 4 cuts of its faces together."]}}